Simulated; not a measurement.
{"formula": "Pb2SCl2", "space_group": "P-3m1", "property": "Bader charges", "method": {"name": "r²SCAN+rVV10, with Bader's analysis of the density", "program": "our DFT code", "known_error": "In our tests on over 100 crystals, our DFT code's and VASP's mean charges of an element differed by 0.01 e in the median, and by about 0.3 e at most, in perchlorates, where our DFT code's match a calculation with all the electrons."}, "notes": ["A Bader charge is not an oxidation state: in a salt it's usually smaller, and in an alloy it also counts how the atoms share the space.", "Our own script averages the atoms' charges, and gives any maximum of the density on a bond between two like atoms of a non-metal or metalloid to those atoms.", "The values leave out spin–orbit coupling.", "The remaining notes are on the crystal's structure and ground state.", "Without spin–orbit coupling, the gap in r²SCAN+rVV10 of a compound of Pb, Bi or Po can be far wider than the real one, as it is in PbTe and Bi₂Te₃.", "With spin–orbit coupling a gap in r²SCAN+rVV10 is usually too narrow, so it needn't be nearer the real one than the gap without."], "caution": "The crystal's structure or ground state is in some doubt; see the notes after the results.", "structure": {"cell": {"a": 4.29, "c": 8.957}, "sites": [["Pb", "2d", "1/3", "2/3", 0.1892], ["S", "1a", 0, 0, 0], ["Cl", "2d", "1/3", "2/3", 0.6443]], "relaxed_in": "r²SCAN+rVV10", "starting_structure": "a calculated one from the Alexandria database"}, "values": {"mean_charges_e": {"Pb": 1.2, "S": -1.09, "Cl": -0.66}, "mean_basin_volumes_Å3": {"Pb": 24.4, "S": 29.3, "Cl": 31.8}}, "ground_state": {"method": "r²SCAN+rVV10", "program": "our DFT code", "energy_above_hull_meV_per_atom": 65, "magnetic_order": "none"}, "notes_on_the_results": {"notes": ["The remaining notes are on the crystal's structure and ground state.", "The crystal's relaxation moved far from the starting structure.", "The crystal's relaxation began in space group C2/m with 5 atoms in the primitive cell, and ended within 0.03 Å of the higher symmetry of space group P-3m1."]}, "run_times": {"this_property": ["Our DFT code, r²SCAN+rVV10 single point with Bader charges (5 atoms, 288 k-points): 26 s on 4 vCPUs (Intel Xeon)."]}}